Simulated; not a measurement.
{"formula": "Hf2GaGe", "space_group": "P2_1/m", "property": "orbital make-up of the electronic states", "method": {"name": "r²SCAN, with Löwdin's projections of the states", "program": "our DFT code", "known_error": "In our tests on 61 crystals, our DFT code and VASP agreed within 0.05 eV on a centre and 1 point on a share nine times in ten, but another choice of orbitals often changes a share by 10 to 60% of itself, and typically moves a centre by 0.1 eV, or by 0.3 for an early metal's d and 0.7 for a metal's p."}, "notes": ["Our DFT code projects the states on free atoms' orbitals, made orthogonal by Löwdin's method, and our own script averages over energy, so counts and shares are approximate.", "A shell's centre is the mean energy of the middle 80% of its filled states, over all its element's atoms, and its marks are the means around their 10% and 90% points. Its count includes its share of the bonds, so a formally empty shell has one too.", "Energies are from the Fermi level, and states are counted down to −17 eV. A shell may have gaps between its marks, so its centre is a mean and needn't be a level. Weight in a distant band can pull a mark far out, and the centre too.", "Densities of states are of both spins, and are converged to about 5%, except beside narrow peaks and in dips. Those at the Fermi level are averaged over about 0.1 eV, so beside a steep edge they take in its tail.", "The rest of the states lies in shells that aren't named, such as most elements' outer s, or in no orbital, as between the atoms. Most metals' empty p shells aren't projected on, so their neighbours' counts and shares take in part of that weight.", "These states are calculated without spin–orbit coupling, which would split Hf 5d."], "structure": {"cell": {"a": 5.361, "b": 3.798, "c": 7.617, "beta": 110.17}, "sites": [["Hf", "2e", 0.2099, 0.25, 0.427], ["Hf", "2e", 0.7164, 0.25, 0.93], ["Ga", "2e", 0.6179, 0.25, 0.2932], ["Ge", "2e", 0.1255, 0.25, 0.7931]], "relaxed_in": "r²SCAN", "starting_structure": "a calculated one from the Alexandria database"}, "values": {"filled_shells": {"Hf 5d": {"electrons_per_atom": 3.1, "centre_eV": -2.29, "lower_mark_eV": -6.8, "upper_mark_eV": -0.5}, "Ga 4s": {"electrons_per_atom": 1.0, "centre_eV": -7.18, "lower_mark_eV": -10.8, "upper_mark_eV": -3.4}, "Ga 4p": {"electrons_per_atom": 2.4, "centre_eV": -3.26, "lower_mark_eV": -8.5, "upper_mark_eV": -1.2}, "Ge 4s": {"electrons_per_atom": 1.2, "centre_eV": -9.55, "lower_mark_eV": -11.3, "upper_mark_eV": -5.5}, "Ge 4p": {"electrons_per_atom": 2.9, "centre_eV": -3.67, "lower_mark_eV": -7.1, "upper_mark_eV": -1.7}}, "states_at_the_fermi_level_per_eV_per_atom": 0.35, "mean_states_per_eV_per_atom_in_ranges_from_the_fermi_level": {"−1.5 to 0 eV": 0.53, "−0.3 to 0 eV": 0.39, "0 to 0.3 eV": 0.35, "0 to 1.5 eV": 0.34}, "shares_at_the_fermi_level_percent": {"Hf 5d": 85, "Ga 4p": 6, "Ge 4p": 4, "the rest": 4}, "states_at_the_fermi_level_per_eV_per_atom_of_its_element": {"Hf 5d": 0.6, "Ga 4s": 0.005, "Ga 4p": 0.086, "Ge 4s": 0.005, "Ge 4p": 0.062}}, "ground_state": {"method": "r²SCAN", "program": "our DFT code", "energy_above_hull_meV_per_atom": 0, "magnetic_order": "none"}, "notes_on_the_results": {"notes": ["Within 1.5 eV of the Fermi level the density of states, per eV and atom and averaged over about 0.1 eV, is highest (0.73) at −1.30 eV. Within 1.5 eV of the Fermi level it is lowest (0.22) at +0.75 eV."]}, "run_times": {"this_property": ["Our DFT code, r²SCAN single point with density of states (8 atoms, 315 k-points, 1,989-point k-mesh for the density of states): 40 s on 16 vCPUs (AMD EPYC)."]}}